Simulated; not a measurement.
{"formula": "TlAgNpBr6", "space_group": "P-31c", "property": "magnetic ordering temperature, exchange couplings and magnons", "method": {"name": "r²SCAN+U (U = 1 eV on Np) fit to collinear orders' energies, with a classical Monte Carlo", "program": "The DFT code and UppASD 6.0.2", "known_error": "Our tests had too few crystals with such spins to give its error."}, "notes": ["These values belong to the calculated collinear order, which may well not be the real one, and another order would have others.", "The couplings are from the energies of collinear orders, with the relaxed crystal held. 9 runs were made, in cells of up to 36 atoms. The k-meshes have 8 to 32 points.", "The Curie–Weiss temperature is much rougher than an ordering temperature, and can have the wrong sign where couplings compete.", "With the same couplings, quantum spins S would have mean-field and Curie–Weiss temperatures (S + 1)/S times as large as these classical ones.", "With a U the couplings and magnons may still be too strong. Classical spins order too low, which can hide that in the temperature.", "The remaining notes are on the crystal's structure and ground state.", "The ground state's moments on neptunium are the spins alone, without the orbital moments that spin–orbit coupling brings. The real moments on neptunium, and their order, may be quite different, or they may vanish.", "r²SCAN+U can choose the wrong magnetic order, or give one to a crystal that really has none."], "caution": "Some of these results are doubtful; see the notes after them.", "values": {"curie_temperature_K": null}, "structure": {"cell": {"a": 7.226, "c": 14.606}, "sites": [["Tl", "2b", 0, 0, 0], ["Ag", "2c", "1/3", "2/3", 0.25], ["Np", "2d", "2/3", "1/3", 0.25], ["Br", "12i", 0.0106, 0.3653, 0.6386]], "relaxed_in": "r²SCAN+U (U = 1 eV on Np)", "starting_structure": "a calculated one from the Alexandria database"}, "ground_state": {"method": "r²SCAN+U", "program": "dft", "energy_above_hull_meV_per_atom": 15, "magnetic_order": "ferromagnetic", "kind_of_order_is_decided_in_this_method": false}, "notes_on_the_results": {"notes": ["The fit is too poor for any of the figures below to be given as a value. Such a misfit comes from couplings of more than two spins, from orbitals that are filled differently in different orders, or from longer couplings than could be fitted.", "They are fitted to E = −Σ J e·e over pairs of unit vectors, so a positive J favours parallel spins. There are 2 couplings, out to 8.4 Å, which take in those of longer bonds. Of the couplings, 1 is too small to tell from none, and taken as none. The fit misses the energies by 0.01 meV per spin, where those energies span 0.09 meV per spin. The spins are Np 3.0 μB, by the orders' net moments. Spin–orbit coupling is left out, and the functional describes the f moments of Np badly, so what follows may be far from the truth.", "The chief couplings in meV, each with the first atom's number of such neighbours: Np–Np +0.02 (6 at 7.23 Å).", "All of one atom's couplings add up to: Np +0.11 meV.", "In the model this order is stable against every small turn, so no spiral, canting or other order lies lower.", "In a classical Monte Carlo (UppASD) it orders at 0.22 K, against 0.44 K in mean field. In one direction its order has next to no stiffness, since its layers or chains are hardly coupled or since couplings cancel, and a lone layer or chain of such spins never quite orders. So the Monte Carlo's figure is only an estimate: the temperature at which the order spreads across the finite sample that was simulated, or across one of its layers. Whether and where the real crystal orders would depend on its anisotropy and on quantum fluctuations, which are left out. The Curie–Weiss temperature is +0.44 K for these classical spins.", "Magnons, by UppASD's linear spin-wave theory without anisotropy: their band is 0.11 meV wide, and some spins twist almost freely, at least in one direction, so no stiffness is given for the long waves.", "The remaining notes are on the crystal's structure and ground state.", "The magnetic order is undecided, since the lowest states are too close to rank with confidence. The spins lie 7.2 Å or more apart and hardly couple, so they would be paramagnetic at all but the lowest temperatures."]}, "run_times": {"this_property": ["r²SCAN+U single point, 2 runs (18 atoms, 32 k-points, spin-polarised): 74 to 93 s each on 4 vCPUs (Intel Xeon).", "r²SCAN+U single point, 7 runs (36 atoms, spin-polarised): from 32 s to 77 s (both of those: 8 k-points) on 16 vCPUs, summing to 6.3 min.", "UppASD, classical Heisenberg Monte Carlo temperature scan with the model's ground state and spin waves (2 spins and 6 couplings per cell, supercells of some thousands of spins): 27 s on 16 vCPUs (AMD EPYC).", "Together these used 2.0 vCPU-hours."]}}